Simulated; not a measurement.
{"formula": "Na3Nd2SbSe6", "space_group": "C2/m", "property": "Mössbauer parameters", "of": {"nucleus": "121Sb"}, "method": {"name": "r²SCAN+rVV10", "program": "our DFT code", "known_error": "In our tests its isomer shifts missed 16 measured ones by 0.5 mm/s on average, and its quadrupole couplings missed 83 measured ones of various elements, three of them Sb's, by 10% in the median."}, "notes": ["The parameters are for atoms at rest. Velocities are for the γ ray of 37.13 keV. The coupling is eQVzz, for the ground level's tabulated quadrupole moment Q of −543 mb (Stone, IAEA, INDC(NDS)-0833, 2021).", "The isomer shift is against InSb, from the density at the nucleus by a straight line that is fitted to the measured shifts of 16 sites. In our tests that line put InSb itself at +0.47 mm/s, and not at zero. How well it ranks similar crystals hasn't been tested. Any hyperfine field from the 4f moments of Nd is left out.", "Spin–orbit coupling is left out, which can move the gradients at and beside Sb. In our tests it moved some heavy elements' by next to nothing, and Bi's in Bi₂Se₃ by over half.", "The remaining notes are on the crystal's structure and ground state.", "Nd is calculated as trivalent, with its 4f electrons held in the core, so their moment and levels are left out. Its PAW file is pslibrary's, regenerated with an added f projector that was set by agreement with VASP.", "The gap in r²SCAN+rVV10 is usually too narrow, but the 4f levels that are left out, above all Pr's and Tb's, can really lie inside a wide gap, and make the real one narrower still.", "The ground state's values with spin–orbit coupling are our DFT code's without it, plus the changes that VASP finds in r²SCAN, since our DFT code can't add it with our PAW files that hold 4f electrons in the core."], "structure": {"cell": {"a": 7.29, "b": 12.629, "c": 7.292, "beta": 109.44}, "sites": [["Na", "2a", 0, 0, 0], ["Na", "4g", 0, 0.3358, 0], ["Nd", "4h", 0, 0.1669, 0.5], ["Sb", "2d", 0, 0.5, 0.5], ["Se", "4i", 0.2528, 0, 0.7369], ["Se", "8j", 0.2426, 0.337, 0.7391]], "relaxed_in": "r²SCAN+rVV10", "starting_structure": "a calculated one from the Alexandria database"}, "values": {"sites": {"Sb": {"isomer_shift_mm_per_s": -8.19, "quadrupole_coupling_mm_per_s": 1.18, "Vzz_1e21_V_per_m2": -2.68, "asymmetry": 0.14, "Vzz_axis": "at 52° to its shortest bond (to Se)"}}}, "ground_state": {"method": "r²SCAN+rVV10", "program": "our DFT code", "energy_above_hull_meV_per_atom": 9, "magnetic_order_without_4f_moments": "none"}, "notes_on_the_results": {"notes": ["By Löwdin's projections, Sb's valence shell holds 1.94 s and 2.32 p electrons, of which the p orbital along the axis of Vzz holds 0.79 electrons, and the two across it 0.76 each on average. These counts move charge from anions to cations, so they compare only between sites with like neighbours, and to about 0.03 electron. In our tests an imbalance of under 0.2 electron followed the gradient poorly. In a few test crystals an s electron was worth about −19 mm/s of shift, and a p electron +1."]}, "run_times": {"this_property": ["Our DFT code, r²SCAN+rVV10 single point with electric field gradients (12 atoms, 5×5×5 k-mesh): 6 s on 16 vCPUs (AMD EPYC).", "Our DFT code, r²SCAN+rVV10 single point (12 atoms, 5×5×5 k-mesh): 18 s on 16 vCPUs (Intel Xeon).", "Together these used 6.4 vCPU-minutes."]}}